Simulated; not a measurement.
{"property": "formation energy and charge levels of a defect in a 2D semiconductor or insulator", "host": "monolayer WSe₂ (2H)", "formula": "WSe2", "defect": "an interstitial of Nb inside the layer", "symbol": "Nb_i", "series": ["Interstitials in monolayer WSe₂, with what is put in changing", "Monolayers with Nb as an interstitial, with the host changing"], "method": "Plane-wave PAW DFT in our DFT code, on a free-standing monolayer that repeats only in its plane, with no symmetry and no vibrations. r²SCAN+rVV10 made 98 rough relaxations in a cell of 48 sites at one k-point, from different sites, remade bonds, random moves and net spins, and from the lowest neutral shapes among 120 relaxations in the learned potential PET-MAD and in another. r²SCAN+rVV10 relaxed the lowest few at each charge in the main cell of 108 sites at Γ, and HSE06, which has no dispersion here, relaxed the lowest few of those, and each charge's shape at the next. r²SCAN+rVV10 also tried HSE06's lowest. rev-vdW-DF2 relaxed only r²SCAN+rVV10's lowest, or failing that HSE06's. Each of these three functionals has its own lattice, which is held. Forces were brought under 0.025 eV/Å. The charges from −2 to +2 were tried. The screened hybrid is a single point on HSE06's structure. It is r²SCAN with a share of exact exchange that follows the sheet's calculated screening, from 6% at short range to 100% at long range. Spin–orbit coupling is only in the values that name it, which are single points with any moment along the normal. Each listed charge's lowest state in the main cell was tested by our DFT code's search for lower electronic states. A charged cell is corrected to a lone defect by our own form of the dielectric-slab correction (after Komsa and others, Phys. Rev. X 4, 031044), with r²SCAN+rVV10's static polarisabilities and the far atoms' potentials.", "lab_check_and_known_error": "This kind missed its lab check for levels, sites and ionisation energies, and passed it for the type of doping. The levels were measured by tunnelling in Mo and W dichalcogenides on substrates, while these sheets are free, and are themselves uncertain by 0.1 to 0.35 eV. With spin–orbit shifts added, HSE06's one-electron levels missed 21 measured depths by 0.30 eV on average (14% of the gap, against a mark of 10%), mostly by being shallower, and ordered 87% of clearly different pairs rightly. Its charge transition levels missed 12 by 0.29 eV (15%), the screened hybrid's by 0.27 (14%), and both ordered only 55% rightly. HSE06 had the measured type of doping in 24 of 26 cases, and the site, shape or spin in 10 of 14, some of them measured on thicker crystals, and two hosts' ionisation energies missed by 3% on average. Before doubtful measurements were set aside those were 25 of 29, 10 of 15 and, for three hosts, 6%. No formation energy was checked against a measurement. In r²SCAN+rVV10, and mostly in Mo and W dichalcogenides, a cell about twice as large moved formation energies and levels by 0.02 eV on average (under 1% of the mean energy or gap), though a shallow carrier's can move by 0.2. In that functional VASP repeated 49 formation energies to 0.02 eV on average (0.7% of their mean size), and 99 levels to under 0.01 eV (0.3% of the gap). In 59 cases from across this kind, a search with three times the starts found an HSE06 state that was over 0.1 eV lower (4% of a typical gap) at 10 of 195 charges, by up to 0.85 eV, though at none in a Mo or W dichalcogenide.", "definitions": "A defect counts as named while its guests stay near their sites and no other atom leaves its own by most of a bond. Other defects of the same atoms, such as swaps, weren't searched in full. Charge transition levels are thermodynamic, between the lowest shapes and spins found at each charge, and include the weakly screened energy of charging a sheet in vacuum. Of the band gaps, only the screened hybrid's and G₀W₀'s have that energy too, so a level just beyond another method's edge (a negative depth) can be inside a free sheet's gap. The screened hybrid's depths can be a few tenths of an eV too large, as its gap is mostly wider than G₀W₀'s and lacks spin–orbit coupling. A substrate or a dielectric would narrow the gap, and make donors and acceptors shallower. A carrier spreads over the cell if its mean weight on the outer half of the atoms is over 60% of that on all. A charge that is only such a carrier isn't counted, and a method that doesn't hold a charge has no value for its levels. A defect that is positive at mid-gap acts as a donor, and one that is negative as an acceptor, while a neutral one may still be a deep trap. There two charges are given where a level lies within 0.1 eV, and a neutral defect's spread carrier counts as given up. The screening length is 2π times the in-plane polarisability. One-electron levels are Kohn–Sham eigenvalues above that method's valence band, aligned by the far atoms with no charge correction. They're among the ten bands on either side of the last filled one, less those that spread over the cell. Without spin or spin–orbit coupling each holds two electrons. HSE06's solid reservoirs have r²SCAN+rVV10's cells, which are scaled to its own minimum unless they hold layers, chains or molecules. In a limit that is rich in one of the host's elements, the monolayer sets the other's, and no further compound is considered. A method in which the monolayer is unstable against its elements has no such limits. Heights count from the bent sheet, and nearest atoms are in Å from the defect's middle, with z along the normal. Moments are Hirshfeld's. A small v is a vacancy.", "notes": ["In HSE06 and r²SCAN+rVV10 neutral Nb_i is metastable, since the same atoms are lower as another defect, which is described at the end. No barrier between them was calculated, and no other neutral value is of that form.", "At the charge +2, r²SCAN+rVV10 didn't hold a further hole at the defect.", "In HSE06 the level to the charge -2 lies well inside the conduction band, and isn't listed."], "host_values": {"lattice_constants_Å": {"HSE06": [3.287], "r²SCAN+rVV10": [3.299], "rev-vdW-DF2": [3.304]}, "bonds_in_HSE06_Å": {"W–Se": [2.52]}, "band_gap_eV": {"HSE06": 2.08, "screened hybrid": 2.58, "r²SCAN+rVV10": 1.7, "rev-vdW-DF2": 1.6, "r²SCAN+rVV10 with spin–orbit coupling": 1.41, "G₀W₀ from r²SCAN, on HSE06's structure": 2.35}, "valence_band_from_the_vacuum_eV": {"HSE06": -5.47, "screened hybrid": -5.77, "r²SCAN+rVV10": -5.34, "rev-vdW-DF2": -5.31, "r²SCAN+rVV10 with spin–orbit coupling": -5.09}, "static_screening_length_in_r²SCAN+rVV10_Å": 44.1, "formation_energy_eV_per_formula_unit": {"HSE06": -1.94, "r²SCAN+rVV10": -1.62, "rev-vdW-DF2": -1.48}}, "formation_energy_when_neutral_eV": {"caution": "Some of these results are doubtful; see the notes after them.", "from bcc Nb": {"HSE06": 4.57, "r²SCAN+rVV10": 4.58, "rev-vdW-DF2": 4.66}, "notes_on_the_results": {"caution": ["At the charge 0 the same atoms were 1.6 eV lower as another defect, in HSE06, which isn't counted."]}}, "energy_released_as_the_free_neutral_atom_joins_the_sheet_eV": {"HSE06": 1.58, "r²SCAN+rVV10": 2.18, "rev-vdW-DF2": 2.69}, "charge_with_the_Fermi_level_at_mid_gap": {"HSE06": "+1 or 0", "screened hybrid": "+1 or 0", "r²SCAN+rVV10": "+1 or 0", "rev-vdW-DF2": "+1 or 0"}, "charges_stable_within_the_gap": {"HSE06": [1, 0, -1], "screened hybrid": [1, 0, -1]}, "charge_transition_levels": [{"transition": "(+1/0)", "caution": "Some of these results are doubtful; see the notes after them.", "from_the_vacuum_eV": {"HSE06": -4.41, "screened hybrid": -4.44, "r²SCAN+rVV10": -4.45, "rev-vdW-DF2": -4.48, "r²SCAN+rVV10 with spin–orbit coupling": -4.44}, "above_the_valence_band_eV": {"HSE06": 1.07, "screened hybrid": 1.33, "r²SCAN+rVV10": 0.89, "rev-vdW-DF2": 0.83, "r²SCAN+rVV10 with spin–orbit coupling": 0.65}, "below_the_conduction_band_eV": {"HSE06": 1.01, "screened hybrid": 1.25, "r²SCAN+rVV10": 0.81, "rev-vdW-DF2": 0.77, "r²SCAN+rVV10 with spin–orbit coupling": 0.76}, "notes_on_the_results": {"caution": ["At the charge +1 the same atoms were 1.2 eV lower as another defect, in r²SCAN+rVV10's rough search, which isn't counted. At the charge 0 the same atoms were 1.6 eV lower as another defect, in HSE06, which isn't counted."]}}, {"transition": "(0/-1)", "caution": "Some of these results are doubtful; see the notes after them.", "from_the_vacuum_eV": {"HSE06": -3.89, "screened hybrid": -3.84, "r²SCAN+rVV10": -3.87, "rev-vdW-DF2": -3.95, "r²SCAN+rVV10 with spin–orbit coupling": -3.89}, "above_the_valence_band_eV": {"HSE06": 1.58, "screened hybrid": 1.93, "r²SCAN+rVV10": 1.47, "rev-vdW-DF2": 1.37, "r²SCAN+rVV10 with spin–orbit coupling": 1.2}, "below_the_conduction_band_eV": {"HSE06": 0.49, "screened hybrid": 0.65, "r²SCAN+rVV10": 0.23, "rev-vdW-DF2": 0.23, "r²SCAN+rVV10 with spin–orbit coupling": 0.21}, "notes_on_the_results": {"caution": ["At the charge 0 the same atoms were 1.6 eV lower as another defect, in HSE06, which isn't counted. At the charge -1 the same atoms were 0.8 eV lower as another defect, in r²SCAN+rVV10's rough search, which isn't counted."]}}], "agreement_of_the_methods": "HSE06, r²SCAN+rVV10 and rev-vdW-DF2 agree on the sign of the formation energy from the elements, and span 0.09 eV, or 2% of the largest. HSE06, screened hybrid, r²SCAN+rVV10 and rev-vdW-DF2 agree on its charge at mid-gap, though a level lies close to there. From the vacuum, the 4 functionals' (+1/0) levels span 0.07 eV, or 3% of HSE06's gap. From the vacuum, the 4 functionals' (0/-1) levels span 0.11 eV, or 5% of HSE06's gap.", "states": [{"charge": 1, "method": "HSE06", "net_spin_μB": 0, "structure": "One W lies in the sheet's middle plane, in a hollow, with 1 Nb at 2.44 Å, 5 W at 2.44 (×2), 3.87 (×2) and 3.88 Å and 6 Se at 2.54 Å. One Nb lies 0.57 Å sideways from a site of W, with 5 W at 2.44, 2.92 (×2) and 3.39 (×2) Å and 6 Se at 2.45 (×2) and 2.83 (×4) Å. Of the host's atoms, these have drawn together: W–W from 3.29 to 2.91 Å (×4).", "Bader_charges_e": ["W +0.86", "Nb +1.28"], "one_electron_levels_in_the_gap_eV": {"HSE06": ["1.58: empty, 63% on W, 33% on Se", "1.85: empty, 68% on W, 30% on Se", "1.90: empty, 68% on W, 31% on Se", "1.94: empty, 68% on W, 27% on Se"], "r²SCAN+rVV10 with spin–orbit coupling": ["0.99 (×2): empty", "1.17 (×2): empty", "1.26 (×2): empty", "1.30 (×2): empty", "1.39 (×2): empty"]}, "charge_correction_eV": 0.75, "nearest_atoms": ["W 1.06 0.61 0.00", "Nb -1.06 -0.61 0.00", "W 3.18 -0.60 0.00", "W 1.07 3.05 0.00", "Se -2.47 -1.43 1.82", "Se -2.47 -1.43 -1.83", "Se -0.58 1.65 1.64", "Se -0.58 1.65 -1.64", "Se 1.14 -1.32 1.64", "Se 1.14 -1.33 -1.64", "Se 2.75 1.59 1.64", "Se 2.75 1.59 -1.64", "W -3.97 -0.37 0.00", "W -2.31 -3.25 0.00", "W 1.07 -3.25 0.00", "W -2.28 2.55 0.00", "W 4.42 2.55 0.00"]}, {"charge": 0, "method": "HSE06", "net_spin_μB": 1, "structure": "One W lies 0.08 Å from the sheet's middle plane, in a hollow, with 4 W at 2.45, 2.47, 3.79 and 3.86 Å, 1 Nb at 2.47 Å and 6 Se at 2.51 (×2), 2.53, 2.58 (×2) and 2.59 Å. One Nb lies 0.50 Å sideways from a site of W, with 6 Se at 2.46 (×2), 2.74, 2.79 (×2) and 2.81 Å and 5 W at 2.47, 2.96 (×2) and 3.38 (×2) Å. Of the host's atoms, these have drawn together: W–W from 3.29 to 2.82 Å and W–W from 3.29 to 2.92 Å (×2). Of the host's atoms, these have drawn apart: Se–W from 2.52 to 3.26 Å.", "largest_moments_μB": ["W 0.70", "Se 0.06"], "Bader_charges_e": ["W +0.85", "Nb +1.30"], "one_electron_levels_in_the_gap_eV": {"HSE06": ["0.71: up, filled, 63% on W, 34% on Se", "1.73: up, empty, 63% on W, 33% on Se", "1.97: up, empty, 68% on W, 30% on Se", "1.74: down, empty, 62% on W, 34% on Se, 5% on Nb", "1.99: down, empty, 68% on W, 30% on Se"], "r²SCAN+rVV10 with spin–orbit coupling": ["0.62: filled", "1.12: empty", "1.16: empty", "1.34 (×2): empty"]}, "nearest_atoms": ["W 1.08 0.59 0.11", "Nb -1.08 -0.59 0.06", "W 3.08 -0.79 -0.12", "Se -2.54 -1.43 1.85", "Se -2.52 -1.40 -1.76", "W 1.01 3.06 0.07", "Se -0.61 1.62 -1.54", "Se 0.96 -1.32 -1.62", "Se 1.06 -1.36 1.68", "Se 2.65 1.62 -1.57", "Se 2.56 1.83 1.75", "Se -0.64 1.65 1.71", "W -2.38 -3.25 0.02", "W -4.04 -0.37 0.04", "W -2.35 2.54 0.05", "W 1.00 -3.26 -0.01", "W 4.32 2.57 0.05"], "next_states_found": [{"higher_by_eV": {"HSE06": 0.04}, "net_spin_μB": 1, "structure": "One W lies in the sheet's middle plane, in a hollow, with 1 Nb at 2.45 Å, 5 W at 2.45 (×2), 3.85 and 3.88 (×2) Å and 6 Se at 2.54 Å. One Nb lies 0.55 Å sideways from a site of W, with 6 Se at 2.45 (×2) and 2.83 (×4) Å and 5 W at 2.45, 2.92 (×2) and 3.40 (×2) Å. Of the host's atoms, these have drawn together: W–W from 3.29 to 2.90 Å (×2) and W–W from 3.29 to 2.91 Å (×2)."}, {"higher_by_eV": {"HSE06": 0.09}, "net_spin_μB": 1, "structure": "One W lies in the sheet's middle plane, in a hollow, with 6 Se at 2.49 (×2), 2.58 (×2) and 2.65 (×2) Å, 4 W at 2.51, 2.54, 3.72 and 3.88 Å and 1 Nb at 2.69 Å. One Nb lies in the sheet's middle plane, in a hollow, with 6 Se at 2.51 (×2), 2.64 (×2) and 2.73 (×2) Å and 4 W at 2.53, 2.60, 2.69 and 3.62 Å. A site of W is empty, and around it Se–Se is 3.33, 3.39, 3.45, 3.66 (×4) and 3.77 (×2) Å, against 3.29 and 3.32 Å in the perfect sheet."}]}, {"charge": -1, "method": "HSE06", "net_spin_μB": 0, "structure": "One W lies in the sheet's middle plane, in a hollow, with 6 Se at 2.49 (×2), 2.58 (×2) and 2.64 (×2) Å, 4 W at 2.51, 2.53, 3.79 and 3.88 Å and 1 Nb at 2.65 Å. One Nb lies in the sheet's middle plane, in a hollow, with 6 Se at 2.52 (×2), 2.63 (×2) and 2.73 (×2) Å and 4 W at 2.55, 2.58, 2.65 and 3.68 Å. A site of W is empty, and around it Se–Se is 3.27, 3.38, 3.41, 3.52 (×2), 3.67 (×2) and 3.78 (×2) Å, against 3.29 and 3.32 Å in the perfect sheet.", "Bader_charges_e": ["W +0.87", "Nb +1.28"], "one_electron_levels_in_the_gap_eV": {"HSE06": ["0.58: filled, 65% on W, 29% on Se, 5% on Nb", "0.89: filled, 55% on W, 30% on Se, 15% on Nb", "1.83: empty, 68% on W, 30% on Se", "1.99: empty, 62% on W, 29% on Se, 8% on Nb"], "r²SCAN+rVV10 with spin–orbit coupling": ["0.41 (×2): filled", "0.70 (×2): filled", "1.22 (×2): empty", "1.36 (×2): empty"]}, "charge_correction_eV": 0.73, "nearest_atoms": ["W 1.34 0.31 0.00", "Nb -1.31 0.20 0.00", "Se 1.69 -1.54 1.63", "Se 1.69 -1.54 -1.63", "W 3.59 -0.81 0.00", "Se -1.83 -1.58 1.70", "Se -1.83 -1.58 -1.70", "W 1.63 2.82 0.00", "W -3.65 -0.81 0.00", "Se 0.01 1.73 1.69", "Se 0.01 1.73 -1.69", "W -1.67 2.76 0.00", "Se 3.18 1.34 1.59", "Se 3.18 1.34 -1.59", "Se -3.24 1.31 1.57", "Se -3.24 1.31 -1.57", "W 1.61 -3.47 0.00", "W -1.70 -3.47 0.00"], "next_states_found": [{"higher_by_eV": {"HSE06": 0.29}, "net_spin_μB": 2, "structure": "One W lies in the sheet's middle plane, in a hollow, with 4 W at 2.46, 2.49, 3.77 and 3.86 Å, 1 Nb at 2.47 Å and 6 Se at 2.51 (×2), 2.54 (×2) and 2.59 (×2) Å. One Nb lies 0.46 Å sideways from a site of W, with 6 Se at 2.47 (×2), 2.76 (×2) and 2.78 (×2) Å and 5 W at 2.47, 2.97, 2.99 and 3.39 (×2) Å. Of the host's atoms, these have drawn together: W–W from 3.29 to 2.77 Å, W–W from 3.29 to 2.88 Å and W–W from 3.29 to 2.93 Å. Of the host's atoms, these have drawn apart: Se–W from 2.52 to 3.20 Å (×2)."}]}], "lowest_neutral_shapes_of_the_search": [{"method": "r²SCAN+rVV10, roughly, in the small cell", "above_the_lowest_eV": 0.0, "net_spin_μB": 1, "structure": "One W lies in the sheet's middle plane, in a hollow, with 1 Nb at 2.44 Å, 5 W at 2.45 (×2), 3.87 (×2) and 3.88 Å and 6 Se at 2.55 Å. One Nb lies 0.56 Å sideways from a site of W, with 5 W at 2.44, 2.84, 2.91, 3.36 and 3.43 Å and 6 Se at 2.46 (×2), 2.81 (×2) and 2.85 (×2) Å. Of the host's atoms, these have drawn together: W–W from 3.30 to 2.82 Å, W–W from 3.30 to 2.83 Å, W–W from 3.30 to 2.84 Å and W–W from 3.30 to 2.88 Å."}, {"method": "r²SCAN+rVV10, roughly, in the small cell", "above_the_lowest_eV": 0.02, "net_spin_μB": 1, "structure": "One W lies 0.07 Å from the sheet's middle plane, in a hollow, with 4 W at 2.43, 2.47, 3.78 and 3.84 Å, 1 Nb at 2.47 Å and 6 Se at 2.51, 2.54 (×2) and 2.60 (×3) Å. One Nb lies 0.48 Å sideways from a site of W, with 6 Se at 2.46 (×2), 2.75, 2.79 (×2) and 2.82 Å and 5 W at 2.47, 2.90, 2.94, 3.37 and 3.39 Å. Of the host's atoms, these have drawn together: W–W from 3.30 to 2.74 Å, W–W from 3.30 to 2.89 Å (×2) and W–W from 3.30 to 2.91 Å. Of the host's atoms, these have drawn apart: Se–W from 2.53 to 3.30 Å."}, {"method": "r²SCAN+rVV10, roughly, in the small cell", "above_the_lowest_eV": 0.3, "net_spin_μB": 1, "structure": "One W lies in the sheet's middle plane, in a hollow, with 6 Se at 2.48 (×2), 2.59 (×2) and 2.67 (×2) Å, 4 W at 2.49, 2.53, 3.71 and 3.87 Å and 1 Nb at 2.66 Å. One Nb lies in the sheet's middle plane, in a hollow, with 6 Se at 2.51 (×2), 2.64 (×2) and 2.75 (×2) Å and 4 W at 2.51, 2.59, 2.66 and 3.61 Å. A site of W is empty, and around it Se–Se is 3.35, 3.44, 3.48, 3.53 (×2), 3.62 (×2) and 3.73 (×2) Å, against 3.30 and 3.33 Å in the perfect sheet. Of the host's atoms, these have drawn together: W–W from 3.30 to 2.92 Å and W–W from 3.30 to 2.93 Å."}, {"method": "r²SCAN+rVV10, roughly, in the small cell", "above_the_lowest_eV": 0.57, "net_spin_μB": 1, "structure": "One W lies 1.63 Å along the normal and 1.08 Å sideways from a site of W, with 4 Se at 2.38 (×2), 2.62 and 2.71 Å, 1 Nb at 2.39 Å and 2 W at 2.87 and 2.91 Å. From it, that site's other neighbours are 3 Se at 3.88 (×2) and 4.77 Å. One Nb lies 0.48 Å along the normal from a site of W, with 7 W at 2.39, 3.26, 3.28, 3.40 (×2), 3.42 and 3.44 Å and 4 Se at 2.49 (×2), 2.54 and 2.62 Å."}], "the_same_neutral_atoms_as_another_defect": {"lower_by_eV": {"HSE06": 1.61, "r²SCAN+rVV10": 1.64}, "method": "HSE06", "net_spin_μB": 1, "structure": "One W lies 0.25 Å outwards and 0.86 Å sideways from a site of Se, with 3 Se at 2.27 and 2.57 (×2) Å, 3 W at 2.60, 3.23 and 3.49 Å and 1 Nb at 2.64 Å. One Se lies 2.08 Å outwards and 0.48 Å sideways from a site of Se, with 1 W at 2.27 Å. One Nb lies 0.12 Å along the normal and 0.05 Å sideways from a site of W, with 5 Se at 2.54 (×3), 2.57 and 2.71 Å and 7 W at 2.64, 3.16, 3.24, 3.27 (×2) and 3.37 (×2) Å. Those two sites are 2.52 Å apart."}, "run_times": ["r²SCAN+rVV10 single point in our DFT code (48 atoms): 18 s on 4 vCPUs (AMD EPYC).", "r²SCAN+rVV10 rough relaxations of the search, up to eight in turn, in our DFT code, 17 runs (49 atoms): 111 to 5,263 s each on 4 vCPUs (AMD EPYC 9755).", "relaxations with a learned potential, and not DFT (49 atoms): 6 s on one shared H100.", "relaxations with the learned potential PET-MAD, and not DFT (49 atoms): 134 s on 16 vCPUs (Intel Xeon).", "r²SCAN+rVV10 single point in our DFT code, 6 runs (108 to 109 atoms): 36 to 137 s each on 16 vCPUs (AMD EPYC, AMD EPYC 9755, Intel Xeon 6975P-C).", "r²SCAN+rVV10 relaxation in our DFT code, 14 runs (109 atoms): 105 to 399 s each on 16 vCPUs (AMD EPYC 9755, Intel Xeon 6975P-C).", "HSE06 single point in our DFT code (108 atoms): 14 s on one H200.", "HSE06 relaxation in our DFT code, 11 runs (109 atoms): 15 to 35 s each on one H100.", "r²SCAN+rVV10 search for a lower electronic state in our DFT code, 6 runs (109 atoms): 334 to 613 s each on 16 vCPUs (AMD EPYC 9755, Intel Xeon 6975P-C).", "HSE06 search for a lower electronic state in our DFT code, 6 runs (109 atoms): 44 to 70 s each on one H100.", "screened hybrid single point in our DFT code (108 atoms): 24 s on one H100.", "screened hybrid single point with a search for a lower electronic state in our DFT code, 4 runs (109 atoms): 48 to 127 s each on one H100.", "rev-vdW-DF2 single point in our DFT code (108 atoms): 27 s on 16 vCPUs (AMD EPYC).", "rev-vdW-DF2 relaxation with a search for a lower electronic state in our DFT code, 4 runs (109 atoms): 76 to 333 s each on 16 vCPUs (AMD EPYC 9755, Intel Xeon 6975P-C).", "r²SCAN+rVV10 spin–orbit single point in our DFT code (108 atoms): 14 s on one H100.", "r²SCAN+rVV10 spin–orbit single point with a search for a lower electronic state in our DFT code, 4 runs (109 atoms): 20 to 44 s each on one H100."]}